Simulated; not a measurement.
{"material": "amorphous Hf₄₈Y₂₀Al₁₇La₁₅ oxynitride with 50% N", "nominal_atomic_percent": {"Al": 7.11, "Hf": 20.07, "La": 6.27, "N": 29.1, "O": 29.1, "Y": 8.36}, "how_its_cells_were_made": "The learned potential PET-MAD-S 1.6 cooled 6 melts of about 99 atoms (starting temperature 4500 K) at 98 to 300 K/ps, with its pressure corrected to DFT's, to 45% of their starting temperature, and then to 300 K in a few ps. VASP, in r²SCAN+rVV10 without spin, then relaxed each glass's atoms and volume at 0 K. Springs kept the hot anions from pairing. So fast a quench leaves more disorder than a real glass has, and the composition may really crystallise or unmix.", "cell": "Number 2 of 6. One cell's values scatter about the glass's.", "atoms_in_the_cell": {"Al": 7, "Hf": 19, "La": 6, "N": 28, "O": 29, "Y": 9}, "structure": {"method": "A learned potential's quench, last relaxed in r²SCAN+rVV10 by our DFT code.", "cubic_cell_side_angstrom": 11.169, "positions_angstrom": {"Al": [[3.0, 3.16, 10.46], [4.44, 10.27, 6.48], [7.47, 2.04, 6.1], [1.52, 9.68, 3.14], [3.09, 0.46, 8.77], [9.83, 1.74, 7.64], [2.49, 7.03, 1.53]], "Hf": [[8.5, 5.45, 0.96], [3.85, 3.97, 2.23], [9.84, 4.28, 6.04], [0.71, 6.22, 9.45], [9.54, 7.15, 7.0], [3.13, 8.35, 9.76], [3.26, 4.75, 5.34], [9.75, 10.84, 2.12], [4.22, 1.89, 5.83], [6.45, 2.41, 0.74], [5.86, 2.54, 8.85], [9.3, 1.74, 10.93], [8.49, 7.68, 10.2], [10.3, 9.93, 9.05], [7.72, 10.07, 7.28], [0.72, 5.66, 3.97], [4.12, 10.26, 1.87], [10.97, 7.8, 0.9], [1.69, 8.17, 6.29]], "La": [[6.57, 4.58, 4.28], [6.78, 0.16, 3.58], [8.59, 7.48, 3.81], [6.19, 10.61, 10.26], [1.13, 2.11, 4.36], [1.35, 0.6, 0.52]], "N": [[0.76, 6.39, 2.11], [8.18, 0.93, 1.51], [4.82, 3.22, 10.57], [5.81, 2.41, 6.77], [8.27, 6.6, 8.54], [4.49, 9.1, 0.19], [2.43, 0.05, 2.55], [8.35, 8.59, 6.09], [3.63, 8.73, 6.16], [2.19, 6.52, 5.18], [8.28, 3.54, 0.31], [8.88, 7.68, 1.23], [10.76, 3.86, 4.22], [10.85, 2.21, 1.17], [0.88, 9.46, 4.85], [5.9, 3.7, 2.1], [4.01, 5.94, 1.5], [8.6, 3.0, 7.13], [8.27, 9.49, 9.3], [2.68, 3.21, 6.47], [10.76, 5.2, 7.74], [0.21, 9.6, 1.77], [2.25, 4.25, 3.56], [9.7, 11.12, 7.55], [7.33, 1.62, 9.84], [1.86, 4.57, 9.95], [1.82, 7.46, 11.01], [10.23, 5.58, 10.89]], "O": [[7.69, 2.47, 4.38], [10.51, 8.07, 10.01], [10.91, 8.61, 7.4], [7.7, 0.3, 5.82], [10.31, 2.45, 9.22], [8.17, 5.58, 5.93], [4.47, 3.26, 4.3], [11.1, 2.31, 6.53], [2.55, 2.94, 0.99], [4.69, 7.07, 9.06], [2.87, 8.43, 2.65], [3.28, 0.38, 7.04], [5.39, 0.57, 1.31], [8.65, 5.07, 2.87], [6.36, 6.88, 3.51], [1.92, 7.41, 8.31], [4.72, 0.82, 9.25], [8.72, 9.86, 3.5], [6.89, 6.42, 11.15], [6.36, 4.6, 8.75], [10.43, 6.53, 5.2], [2.24, 1.83, 9.51], [4.99, 5.81, 5.7], [5.45, 9.32, 3.02], [2.3, 10.21, 9.45], [4.9, 0.11, 5.06], [10.32, 0.79, 3.7], [5.77, 9.98, 7.66], [10.35, 11.07, 10.73]], "Y": [[9.24, 2.82, 2.81], [5.02, 5.43, 10.44], [8.76, 4.38, 9.09], [0.65, 4.27, 0.87], [1.14, 3.3, 8.1], [10.14, 10.33, 5.39], [6.22, 6.4, 7.51], [5.75, 7.55, 1.55], [4.28, 7.68, 4.42]]}}, "density": {"method": "The volume that VASP's r²SCAN+rVV10 gave after the learned potential's quench.", "known_error": "It was 4% from the measured density (root mean square) in 45 oxide glasses and dense films.", "g_per_cm3": 7.23}, "thermal_conductivity": {"method": "Calculated by the harmonic theory of Allen and Feldman, in r²SCAN+rVV10 without spin, by our plane-wave PAW DFT code. That relaxed the cell's atoms again at its volume, to 0.003 eV/Å, and found its force constants by perturbation theory, at 500 eV and Γ. They were interpolated to 4×4×4 wavevectors, with the long-ranged forces of the Born charges. A mode's diffusivity sums its couplings to the others by the heat flux, and we gave that sum's delta function a Gaussian's standard deviation of 1.1 meV, which is four spacings of the lower half of the modes. The modes have Bose–Einstein statistics, and the structure is frozen at every temperature. Anharmonicity, the long free paths of sound waves, any electrons' heat and a film's interfaces are left out.", "known_error": "It usually reads low, and it failed its check on films. For about 55 bulk oxide glasses at room temperature, it gave a median 0.8 of the measured value, and 0.65 to 1.1 for eight in ten. About a quarter of those were measured as diffusivities, which we multiplied by our own heat capacities. For 19 oxide and nitride films the median was 0.8 too, but that range was 0.5 to 1.6, and it predicted the changes between one laboratory's films no better than assuming none. In–Zn and In–Ga–Zn oxides read 0.45 to 0.75, and no oxide of Hf or Zr could be checked. Other temperatures are nearly unchecked, and the cold values can be much lower still, as Si₃N₄'s was at 100 K.", "at_300_k_w_per_m_k": 0.728, "along_x_y_and_z_at_300_k_w_per_m_k": [0.739, 0.734, 0.712], "by_temperature_w_per_m_k": {"100 K": 0.377, "150 K": 0.508, "200 K": 0.606, "250 K": 0.677, "300 K": 0.728, "400 K": 0.793, "500 K": 0.828, "600 K": 0.85}}, "dielectric_response": {"method": "Perturbation theory in r²SCAN+rVV10 by our DFT code, on a shifted 2×2×2 mesh, with the ions' part from the harmonic modes at Γ. One soft mode can dominate that part in a cell.", "known_error": "These weren't themselves checked against measurements. In 356 oxide cells both constants were a median 2% above those of a method in VASP, whose static constant erred by about 25% against measured oxides. That one was 1.6 to 1.8 times too high for five of nine films with much La or Zr, and only 0.4 to 0.6 of the four highest measured constants, those of Nb₂O₅, SrTa₂O₆, LaLuO₃ and a bismuth borate.", "electronic_dielectric_constant": 5.32, "static_dielectric_constant": 19.6, "mean_born_charges_e": {"Al": 2.8, "Hf": 4.4, "La": 4.24, "N": -3.13, "O": -2.56, "Y": 3.68}}, "notes_on_the_results": {"remarks": ["1 of the 6 melts showed Bragg peaks at first, and ended amorphous only when cooled again, faster."]}, "run_times": ["r²SCAN+rVV10 relaxation, perturbation theory with a field and Allen–Feldman sums in our DFT code (98 atoms): 711 s on 16 vCPUs (AMD EPYC)."]}